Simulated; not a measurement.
{"formula": "YSnGe2", "space_group": "P4/mmm", "property": "plasma frequency and Fermi velocity", "method": {"name": "r²SCAN", "program": "The DFT code and BoltzTraP2 26.3.1", "known_error": "In our tests on 28 metals, its plasma frequencies missed the measured ones by 13% in the median and were mostly too high, most of all in the magnets Fe and FeSn, at 1.7 and 2.6 times the measured."}, "notes": ["BoltzTraP2 interpolated the bands from 3696 irreducible k-points. The sums over the Fermi surface are at 300 K, without spin–orbit coupling. The plasma frequency is Drude's, unscreened. All electrons are taken to have one mean free path λ, which isn't calculated. Correlations that make electrons heavier are left out.", "The remaining notes are on the crystal's structure and ground state.", "r²SCAN puts grey tin, the reference for Sn, about 0.1 eV per atom too far below white tin, the metal (against the real difference in Mehl et al., arXiv:2010.07168). So a metal's formation energy can be about 0.1 eV too high for each Sn atom, as our fit to measured intermetallics also finds, with a wide scatter. That changes its energy above the hull only where elemental Sn is a competing phase."], "values": {"plasma_frequency_eV": 7.51, "rms_fermi_velocity_1e5_m_per_s": 10.1, "resistivity_times_mean_free_path_1e-16_ohm_m2": 9.34, "lowest_plasma_frequency_eV": 7.15, "highest_plasma_frequency_eV": 7.68, "resistivity_times_mean_free_path_along_best_axis_1e-16_ohm_m2": 8.85, "resistivity_times_mean_free_path_along_worst_axis_1e-16_ohm_m2": 10.5}, "structure": {"cell": {"a": 4.616, "c": 4.103}, "sites": [["Y", "1a", 0, 0, 0], ["Sn", "1c", 0.5, 0.5, 0], ["Ge", "2e", 0, 0.5, 0.5]], "relaxed_in": "r²SCAN", "starting_structure": "a calculated one from the Alexandria database"}, "ground_state": {"method": "r²SCAN", "program": "dft", "energy_above_hull_meV_per_atom": 166, "magnetic_order": "none"}, "notes_on_the_results": {"notes": ["The plasma frequency is 7.68 eV in the ab plane and 7.15 along c, with a root mean square of 7.51. On their own k-mesh, these sums have 0.46 states per eV and atom at the Fermi level.", "The resistivity times λ is 8.85 × 10⁻¹⁶ Ω m² in the ab plane and 10.5 along c, with a harmonic mean of 9.34."]}, "run_times": {"this_property": ["r²SCAN single point with band energies, 7 runs (4 atoms, 490 k-points): from 11 s (bands at 90 k-points) to 21 s (bands at 320 k-points) on 4 vCPUs (Intel Xeon), summing to 1.8 min.", "r²SCAN single point with band energies, 2 runs (4 atoms, 490 k-points): 6 s (bands at 1,384 k-points) and 12 s (bands at 3,696 k-points) on 16 vCPUs (AMD EPYC).", "BoltzTraP2, band interpolation and Boltzmann transport, 4 runs (4 atoms, 4 bands): from 9 s (90 irreducible k-points) to 21 s (1,384 irreducible k-points) on 4 vCPUs (AMD EPYC), summing to 49 s.", "BoltzTraP2, band interpolation and Boltzmann transport (4 atoms, 4 bands, 3,696 irreducible k-points): 74 s on 32 vCPUs (AMD EPYC).", "Together these used 55 vCPU-minutes."]}}